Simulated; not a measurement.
{"formula": "ZnNpF6·3H2O", "space_group": "C2/c", "property": "effective masses", "method": {"name": "r²SCAN without spin–orbit coupling or phonons, as the bare bands' conductivity masses, averaged over each edge's carriers at 300 K", "program": "The DFT code and BoltzTraP2 26.3.1"}, "notes": ["A carrier's mass is the harmonic mean over directions.", "The distance to the next band is the least at one k-point, among the states within 0.1 eV of the edge.", "The moments are held in their order, which a real crystal may have lost at 300 K. Another order, even of nearly the same energy, can halve or double a heavy mass.", "Values are capped at 50 mₑ. A heavier mass is only rough, and the interpolation's noise can make it far too light.", "In reality an actinide's 5f bands are much changed by spin–orbit coupling and by correlation, which are left out, so the figures for any edge that is made of them are only a rough guide.", "Coordinates of k are in the reciprocal axes of the conventional cell.", "The remaining notes are on the crystal's structure and ground state.", "A partly filled 5f shell has several states in r²SCAN, and a calculation can end in one that is up to 0.1 eV per atom above the lowest, with another gap and another ranking of the magnetic orders.", "The ground state's moments on neptunium are the spins alone, without the orbital moments that spin–orbit coupling brings. The real moments on neptunium, and their order, may be quite different, or they may vanish.", "r²SCAN puts the filled 5f levels of neptunium too high and the empty ones too low, so the real gap may be much wider than r²SCAN's, as it was by 1.5 to 2 eV in our tests of three dioxides.", "r²SCAN can choose the wrong magnetic order, or give one to a crystal that really has none."], "caution": "Some of these results are doubtful; see the notes after them.", "structure": {"cell": {"a": 12.108, "b": 6.928, "c": 7.891, "beta": 91.93}, "sites": [["Zn", "4c", 0.25, 0.25, 0], ["Np", "4e", 0, 0.0138, 0.25], ["O", "4e", 0, 0.3755, 0.25], ["O", "8f", 0.1802, 0.4826, 0.5713], ["H", "8f", 0.057, 0.4543, 0.2001], ["H", "8f", 0.1458, 0.3822, 0.5015], ["H", "8f", 0.2305, 0.4167, 0.6524], ["F", "8f", 0.0708, 0.1327, 0.5079], ["F", "8f", 0.1203, 0.2109, 0.8405], ["F", "8f", 0.171, 0.1432, 0.2017]], "relaxed_in": "r²SCAN", "starting_structure": "a calculated one from the Open Quantum Materials Database"}, "values": {"electron_mass_mₑ": "over 50", "electron_masses_by_direction_mₑ": {"at 2° from c": 34, "at 2° from the normal to the bc plane": "over 50", "along b": "over 50"}, "electron_density_of_states_mass_mₑ": 21, "effective_density_of_conduction_states_at_300_K_per_cm3": 2.4e+21, "conduction_bottom_at": "Γ", "distance_to_the_next_conduction_band_of_its_spin_eV": 0.04, "hole_mass_mₑ": "over 50", "hole_masses_by_direction_mₑ": {"along b": "over 50", "at 18° from [101]": "over 50", "at 6° from [10−1]": "over 50"}, "hole_density_of_states_mass_mₑ": 27, "effective_density_of_valence_states_at_300_K_per_cm3": 3.5e+21, "valence_top_at": "zone-boundary point k = (1, 0, 0)", "distance_to_the_next_valence_band_of_its_spin_eV": 0.23}, "ground_state": {"method": "r²SCAN", "program": "dft", "energy_above_hull_meV_per_atom": 0, "magnetic_order": "antiferromagnetic"}, "notes_on_the_results": {"notes": ["Electrons, whose edge lies at Γ: 34.4 mₑ at 2° from c, 90 at 2° from the normal to the bc plane and 280 along b, with a harmonic mean of 68. Their density-of-states mass, with all bands and valleys, is 20.8 mₑ. At the edge's own wavevector, the next band of its spin lies 0.14 eV higher. Among the states within 0.1 eV of the edge, that vertical distance falls to about 0.04 eV.", "The valence band comes within 0.02 eV of its top at Γ too.", "Holes, whose edge lies at the zone-boundary point k = (1, 0, 0): 200 mₑ along b, 530 at 18° from [101] and 560 at 6° from [10−1], with a harmonic mean of 340. Their band comes within 0.02 eV of that edge at Γ, where the gap counts as direct. Their density-of-states mass, with all bands and valleys, is 27.1 mₑ. At the edge's own wavevector, the next band of its spin lies 0.25 eV lower. Among the states within 0.1 eV of the edge, that vertical distance falls to about 0.23 eV.", "The gap of these bands, 1.54 eV, is well under HSE06's, 3.90, so their edges may be other states than the real ones, or have other shapes."], "on_the_method": {"known_error": "We have no test on magnets or on bands as narrow as its electrons' and holes', whose masses depend strongly on the functional, and whose real carriers often hop as small polarons."}}, "run_times": {"this_property": ["r²SCAN single point with band energies, 4 runs (34 atoms, 135 k-points, spin-polarised): from 2.2 min (bands at 40 k-points) to 3.3 min (bands at 320 k-points) on 16 vCPUs, summing to 11 min.", "BoltzTraP2, band interpolation and Boltzmann transport (34 atoms, 12 bands, 53 irreducible k-points): 6 s on 4 vCPUs (AMD EPYC).", "Together these used 2.9 vCPU-hours."]}}